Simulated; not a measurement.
{"formula": "Ti2Fe2RhPtGa2", "space_group": "P-4m2", "property": "electric field gradients and quadrupole couplings", "method": {"name": "r²SCAN", "program": "dft", "known_error": "These runs use the DFT code's usual PAW data, as the ground state did."}, "notes": ["The gradients are for atoms at rest. Vzz is the tensor's principal value of largest size. A coupling is the size of eQVzz/h, for the isotope's tabulated quadrupole moment Q (Stone, IAEA, INDC(NDS)-0833, 2021). A site's number counts its element's sites in the structure's order.", "Spin–orbit coupling is left out, which can move the gradients at and beside Pt. In our tests it moved some heavy elements' by next to nothing, and Bi's in Bi₂Se₃ by over half.", "We haven't compared a gradient at Pt with measurement, so the known error doesn't cover it.", "The remaining notes are on the crystal's structure and ground state.", "r²SCAN puts the magnetic metals Cr, Fe and Co too low in energy beside many of their compounds, so one that has been made can seem unstable, most of all where that element is among its competing phases.", "r²SCAN can give a metal moments that are too large, or that the real one lacks, and can choose the wrong order."], "caution": "Some of these results are doubtful; see the notes after them.", "values": {"sites": {"Ti": {"Vzz_1e21_V_per_m2": 0.4, "asymmetry": 0.26, "isotope": "49Ti", "quadrupole_coupling_size_MHz": 2.4, "highest_NQR_line_MHz": 0.511}, "Fe1": {"Vzz_1e21_V_per_m2": -0.26, "asymmetry": 0.04}, "Fe2": {"Vzz_1e21_V_per_m2": -0.3, "asymmetry": 0.46}, "Rh": {"Vzz_1e21_V_per_m2": -1.31, "asymmetry": 0.06}, "Pt": {"Vzz_1e21_V_per_m2": 3.49, "asymmetry": 0.57, "Vzz_axis": "along c"}, "Ga": {"Vzz_1e21_V_per_m2": -0.77, "asymmetry": 0.8, "isotope": "69Ga", "quadrupole_coupling_size_MHz": 3.19, "highest_NQR_line_MHz": 1.76}}}, "structure": {"cell": {"a": 4.225, "c": 6.109}, "sites": [["Ti", "2g", 0, 0.5, 0.2451], ["Fe", "1a", 0, 0, 0], ["Fe", "1c", 0.5, 0.5, 0.5], ["Rh", "1b", 0.5, 0.5, 0], ["Pt", "1d", 0, 0, 0.5], ["Ga", "2g", 0, 0.5, 0.7535]], "relaxed_in": "r²SCAN", "starting_structure": "a calculated one from the Open Quantum Materials Database"}, "ground_state": {"method": "r²SCAN", "program": "dft", "energy_above_hull_meV_per_atom": 52, "magnetic_order": "antiferromagnetic"}, "notes_on_the_results": {"notes": ["At Pt, a coarser mesh of k-points changes the gradient by 6%.", "By Löwdin's projections in the DFT code, Pt's d orbitals hold 8.91 electrons, and dxy + dx²−y² − (dxz + dyz)/2 − dz² is 0.00, with z along the axis of Vzz. These counts move charge from anions to cations, so they compare only between sites with like neighbours, and to about 0.03 electron. A positive imbalance makes Vzz more positive, but uneven p orbitals, which aren't counted, often outweigh it.", "The gradient at Pt is what is left of large parts that cancel.", "At Ti, Fe1, Fe2, Rh and Ga, a coarser mesh of k-points may change the gradient by up to a quarter, or by 0.04 × 10²¹ V/m² where it is small.", "The gradients are those of the magnetic state, whose order, uneven filling of the orbitals or slight distortion can give a site a gradient or an asymmetry that the structure's symmetry forbids. Where it makes a site's atoms differ, the largest is given. Vzz runs from +0.19 to +0.40 at Ti and from −0.77 to −0.69 at Ga. An NQR line leaves out the hyperfine field of that order, which would split it.", "Where the asymmetry is near 1, Vzz's sign and axis say little.", "The remaining notes are on the crystal's structure and ground state.", "In its magnetic order, a distortion shifts atoms by up to 0.01 Å, which is averaged out in the structure that is given."]}, "run_times": {"this_property": ["r²SCAN single point with electric field gradients (32 atoms, 250 k-points, spin-polarised): 4.8 min on 16 vCPUs (Intel Xeon).", "r²SCAN single point with electric field gradients on a coarser k-mesh as a check (32 atoms, 128 k-points, spin-polarised): 5.7 min on 16 vCPUs (Intel Xeon).", "r²SCAN single point (32 atoms, 216 k-points, spin-polarised): 4.8 min on 16 vCPUs (AMD EPYC).", "Together these used 4.1 vCPU-hours."]}}